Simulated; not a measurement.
{"formula": "Co(C2H8N2)(C2O4)", "space_group": "P-1", "property": "phonon spectrum", "method": {"name": "harmonic phonons by finite displacements in r²SCAN+rVV10", "program": "The DFT code for the forces and phonopy 4.13 for the interpolation, with our own scripts for the force constants and sums", "known_error": "In our tests of r²SCAN on magnetic insulators, mostly with a U, the highest optical frequency at Γ, without any longitudinal shift, was typically 1% from the measured one and at worst 35% (17 crystals), and the entropy, which lacks the spins' part, up to 22% too low (4)."}, "notes": ["The force constants are from frozen waves at 8 distinct wavevectors, on a superlattice that is at least 10 Å across.", "The LO–TO splitting is from Born charges and ε∞ found by perturbation theory with PBEsol+U, on the crystal as relaxed in PBEsol+U, with a U of 3.32 eV on Co, so the longitudinal modes and the highest frequency are less sure than the rest.", "The optical frequencies at Γ are without the shift of the longitudinal modes.", "The sums over the modes are given whether or not the crystal survives to each temperature, and leave out anharmonicity, thermal expansion and the spins' part.", "An instability between the calculated wavevectors could be missed, as could a weak one to a uniform strain.", "The Debye temperature is that of a Debye spectrum with the same mean frequency, and can lie far from the usual one, which rests on the sound waves.", "Wavevectors q are in the reciprocal axes of the conventional cell.", "The remaining notes are on the crystal's structure and ground state.", "Without a U, the gap in r²SCAN+rVV10 of a compound with moments on an open d shell can be several times too narrow.", "r²SCAN+rVV10 can choose the wrong magnetic order, or give one to a crystal that really has none."], "caution": "Some of these results are doubtful; see the notes after them.", "values": {"has_imaginary_modes": false, "highest_frequency_cm-1": 3474, "optical_frequencies_at_gamma_cm-1": [113, 150, 160, 161, 182, 189, 199, 206, 218, 232, 238, 258, 296, 317, 394, 446, 467, 495, 538, 595, 607, 610, 781, 808, 848, 904, 983, 993, 1029, 1071, 1096, 1127, 1192, 1322, 1343, 1346, 1379, 1397, 1410, 1440, 1484, 1497, 1603, 1612, 1641, 1649, 3052, 3068, 3109, 3131, 3376, 3378, 3464, 3466], "highest_longitudinal_frequency_at_gamma_cm-1": 3474, "frequencies_at_zone_boundary_cm-1": {"q = (1/2, 0, 1/2)": [44, 61, 74, 107, 144, 147, 158, 176, 196, 199, 202, 207, 233, 235, 269, 291, 317, 391, 452, 477, 507, 531, 586, 595, 631, 788, 800, 847, 904, 982, 1000, 1030, 1071, 1099, 1131, 1192, 1325, 1343, 1351, 1377, 1403, 1404, 1439, 1489, 1499, 1599, 1609, 1649, 1654, 3053, 3068, 3109, 3131, 3376, 3387, 3464, 3466], "q = (0, 1/2, 0)": [51, 64, 123, 127, 141, 143, 150, 165, 189, 207, 208, 229, 235, 260, 265, 290, 303, 392, 453, 466, 506, 532, 587, 608, 623, 779, 800, 853, 906, 981, 991, 1031, 1071, 1098, 1130, 1186, 1323, 1343, 1343, 1380, 1398, 1407, 1438, 1484, 1496, 1617, 1634, 1639, 1714, 3053, 3068, 3110, 3131, 3377, 3380, 3464, 3466], "q = (1/2, 0, 0)": [56, 86, 95, 117, 118, 158, 163, 193, 197, 198, 209, 211, 235, 237, 254, 287, 322, 396, 429, 471, 507, 538, 595, 611, 612, 788, 803, 849, 904, 983, 999, 1031, 1071, 1099, 1134, 1191, 1323, 1344, 1349, 1382, 1400, 1406, 1439, 1485, 1500, 1597, 1618, 1640, 1649, 3052, 3068, 3110, 3131, 3379, 3381, 3464, 3469], "q = (0, 0, 1/2)": [58, 75, 85, 108, 125, 159, 162, 191, 202, 202, 209, 210, 233, 238, 252, 287, 322, 396, 428, 470, 508, 538, 595, 604, 618, 788, 802, 849, 904, 985, 1000, 1032, 1072, 1099, 1130, 1192, 1325, 1344, 1349, 1382, 1398, 1407, 1439, 1484, 1498, 1592, 1622, 1646, 1647, 3052, 3068, 3109, 3131, 3376, 3380, 3464, 3468], "q = (0, 1/2, 1/2)": [58, 71, 118, 119, 149, 150, 174, 176, 183, 194, 212, 219, 224, 256, 269, 296, 309, 393, 436, 471, 505, 539, 596, 605, 618, 780, 801, 852, 905, 984, 1000, 1028, 1072, 1097, 1129, 1187, 1327, 1340, 1344, 1378, 1401, 1410, 1438, 1484, 1496, 1606, 1642, 1659, 1667, 3053, 3068, 3110, 3131, 3378, 3378, 3464, 3468], "q = (1/2, 1/2, 0)": [66, 82, 111, 122, 145, 154, 174, 174, 177, 194, 207, 223, 229, 259, 268, 292, 311, 397, 431, 474, 505, 540, 597, 598, 622, 782, 801, 852, 904, 979, 1003, 1026, 1071, 1099, 1131, 1186, 1325, 1340, 1343, 1380, 1400, 1407, 1438, 1484, 1498, 1611, 1638, 1658, 1660, 3053, 3068, 3110, 3131, 3378, 3379, 3464, 3467], "q = (1/2, 1/2, 1/2)": [70, 91, 122, 130, 138, 141, 150, 160, 192, 202, 206, 228, 236, 257, 264, 291, 302, 400, 454, 472, 507, 532, 595, 600, 620, 783, 799, 853, 904, 979, 996, 1031, 1071, 1099, 1135, 1184, 1324, 1344, 1344, 1380, 1399, 1408, 1438, 1483, 1499, 1612, 1633, 1644, 1663, 3053, 3068, 3110, 3131, 3379, 3379, 3464, 3466]}, "dispersion_cm-1": {"(ζ, 0, 0)": {"ζ = 0": [0, 0, 0, 113, 151, 160, 162, 182, 195, 199, 208, 227, 238, 243, 258, 297, 317, 395, 448, 472, 495, 538, 595, 610, 613, 786, 808, 848, 904, 983, 993, 1035, 1071, 1099, 1134, 1192, 1322, 1343, 1352, 1379, 1397, 1410, 1440, 1484, 1498, 1603, 1612, 1642, 1649, 3052, 3068, 3109, 3131, 3379, 3383, 3464, 3470], "ζ = 1/4*": [32, 57, 79, 116, 126, 153, 165, 190, 194, 200, 210, 220, 235, 239, 266, 286, 318, 395, 439, 472, 501, 539, 595, 610, 613, 787, 805, 848, 904, 984, 995, 1033, 1071, 1099, 1134, 1192, 1323, 1344, 1351, 1380, 1398, 1409, 1439, 1485, 1499, 1600, 1614, 1642, 1649, 3052, 3068, 3109, 3131, 3379, 3382, 3464, 3469], "ζ = 1/2": [56, 86, 95, 117, 118, 158, 163, 193, 197, 198, 209, 211, 235, 237, 254, 287, 322, 396, 429, 471, 507, 538, 595, 611, 612, 788, 803, 849, 904, 983, 999, 1031, 1071, 1099, 1134, 1191, 1323, 1344, 1349, 1382, 1400, 1406, 1439, 1485, 1500, 1597, 1618, 1640, 1649, 3052, 3068, 3110, 3131, 3379, 3381, 3464, 3469]}, "(0, ζ, 0)": {"ζ = 0": [0, 0, 0, 113, 151, 160, 161, 182, 190, 199, 206, 218, 232, 238, 258, 297, 343, 398, 452, 470, 495, 538, 595, 608, 610, 781, 808, 848, 904, 983, 993, 1030, 1071, 1096, 1127, 1192, 1322, 1343, 1346, 1379, 1397, 1410, 1440, 1484, 1497, 1612, 1617, 1649, 1710, 3052, 3068, 3109, 3131, 3378, 3379, 3464, 3466], "ζ = 1/4*": [27, 34, 107, 119, 148, 152, 162, 171, 185, 198, 204, 215, 225, 256, 273, 294, 324, 395, 452, 468, 500, 535, 593, 603, 619, 780, 804, 851, 905, 982, 992, 1030, 1071, 1097, 1128, 1189, 1323, 1342, 1345, 1379, 1397, 1409, 1439, 1484, 1497, 1616, 1625, 1643, 1712, 3052, 3068, 3109, 3131, 3377, 3379, 3464, 3466], "ζ = 1/2": [51, 64, 123, 127, 141, 143, 150, 165, 189, 207, 208, 229, 235, 260, 265, 290, 303, 392, 453, 466, 506, 532, 587, 608, 623, 779, 800, 853, 906, 981, 991, 1031, 1071, 1098, 1130, 1186, 1323, 1343, 1343, 1380, 1398, 1407, 1438, 1484, 1496, 1617, 1634, 1639, 1714, 3053, 3068, 3110, 3131, 3377, 3380, 3464, 3466]}, "(0, 0, ζ)": {"ζ = 0": [0, 0, 0, 113, 152, 160, 161, 182, 195, 199, 207, 221, 238, 241, 258, 297, 317, 394, 449, 471, 495, 538, 595, 610, 610, 787, 808, 848, 904, 983, 993, 1035, 1071, 1099, 1132, 1192, 1322, 1345, 1350, 1379, 1397, 1410, 1440, 1484, 1497, 1603, 1612, 1641, 1649, 3052, 3068, 3109, 3131, 3376, 3379, 3464, 3469], "ζ = 1/4*": [30, 50, 81, 112, 123, 156, 162, 192, 198, 201, 207, 217, 236, 238, 263, 287, 318, 395, 439, 471, 502, 538, 595, 605, 616, 787, 805, 849, 904, 984, 996, 1033, 1071, 1099, 1131, 1192, 1324, 1344, 1349, 1380, 1398, 1409, 1439, 1485, 1498, 1596, 1619, 1641, 1650, 3052, 3068, 3109, 3131, 3376, 3379, 3464, 3469], "ζ = 1/2": [58, 75, 85, 108, 125, 159, 162, 191, 202, 202, 209, 210, 233, 238, 252, 287, 322, 396, 428, 470, 508, 538, 595, 604, 618, 788, 802, 849, 904, 985, 1000, 1032, 1072, 1099, 1130, 1192, 1325, 1344, 1349, 1382, 1398, 1407, 1439, 1484, 1498, 1592, 1622, 1646, 1647, 3052, 3068, 3109, 3131, 3376, 3380, 3464, 3468]}}, "density_of_states": {"bin_width_cm-1": 200, "percent_of_modes": [17, 15, 9, 5, 8, 9, 8, 8, 7, 0, 0, 0, 0, 0, 0, 7, 4, 4]}, "mean_frequency_cm-1": 1112, "mean_frequency_by_element_cm-1": {"N": 641, "H": 1756, "Co": 204, "C": 893, "O": 504}, "debye_temperature_of_the_mean_frequency_K": 2132, "widest_gap_cm-1": 1338, "branch_groups": [{"branches": 17, "range_cm-1": [0, 347], "kinetic_energy_percent": {"O": 35, "C": 20, "Co": 17, "N": 17, "H": 11}}, {"branches": 1, "range_cm-1": [391, 401], "kinetic_energy_percent": {"O": 91}}, {"branches": 1, "range_cm-1": [428, 454], "kinetic_energy_percent": {"N": 49, "C": 21, "H": 20}}, {"branches": 1, "range_cm-1": [466, 477], "kinetic_energy_percent": {"C": 70, "O": 26}}, {"branches": 1, "range_cm-1": [495, 511], "kinetic_energy_percent": {"O": 83, "C": 11}}, {"branches": 1, "range_cm-1": [531, 541], "kinetic_energy_percent": {"N": 60, "H": 22, "C": 11}}, {"branches": 3, "range_cm-1": [586, 631], "kinetic_energy_percent": {"H": 59, "O": 28}}, {"branches": 2, "range_cm-1": [779, 808], "kinetic_energy_percent": {"H": 44, "O": 38, "C": 17}}, {"branches": 1, "range_cm-1": [847, 853], "kinetic_energy_percent": {"C": 88, "O": 11}}, {"branches": 1, "range_cm-1": [902, 906], "kinetic_energy_percent": {"O": 74, "C": 25}}, {"branches": 2, "range_cm-1": [979, 1004], "kinetic_energy_percent": {"H": 55, "C": 29, "N": 15}}, {"branches": 1, "range_cm-1": [1026, 1041], "kinetic_energy_percent": {"N": 50, "C": 39, "H": 11}}, {"branches": 1, "range_cm-1": [1071, 1072], "kinetic_energy_percent": {"C": 61, "H": 25, "N": 14}}, {"branches": 1, "range_cm-1": [1096, 1101], "kinetic_energy_percent": {"H": 94}}, {"branches": 1, "range_cm-1": [1127, 1140], "kinetic_energy_percent": {"H": 85}}, {"branches": 1, "range_cm-1": [1184, 1194], "kinetic_energy_percent": {"H": 56, "C": 30, "N": 14}}, {"branches": 1, "range_cm-1": [1322, 1327], "kinetic_energy_percent": {"H": 69, "C": 26}}, {"branches": 2, "range_cm-1": [1340, 1357], "kinetic_energy_percent": {"H": 43, "C": 29, "O": 26}}, {"branches": 1, "range_cm-1": [1377, 1382], "kinetic_energy_percent": {"H": 90}}, {"branches": 2, "range_cm-1": [1397, 1411], "kinetic_energy_percent": {"H": 78, "C": 17}}, {"branches": 1, "range_cm-1": [1437, 1440], "kinetic_energy_percent": {"C": 64, "O": 35}}, {"branches": 1, "range_cm-1": [1483, 1489], "kinetic_energy_percent": {"H": 93}}, {"branches": 1, "range_cm-1": [1496, 1500], "kinetic_energy_percent": {"H": 92}}, {"branches": 4, "range_cm-1": [1592, 1714], "kinetic_energy_percent": {"H": 47, "C": 36, "O": 13}}, {"branches": 1, "range_cm-1": [3052, 3053], "kinetic_energy_percent": {"H": 95}}, {"branches": 1, "range_cm-1": [3068, 3068], "kinetic_energy_percent": {"H": 95}}, {"branches": 1, "range_cm-1": [3109, 3110], "kinetic_energy_percent": {"H": 91}}, {"branches": 1, "range_cm-1": [3131, 3131], "kinetic_energy_percent": {"H": 90}}, {"branches": 2, "range_cm-1": [3375, 3387], "kinetic_energy_percent": {"H": 95}}, {"branches": 2, "range_cm-1": [3463, 3474], "kinetic_energy_percent": {"H": 92}}], "zero_point_energy_meV_per_atom": 206.7, "vibrational_free_energy_meV_per_atom": {"50 K": 207, "100 K": 206, "200 K": 200, "298 K": 191, "600 K": 143, "1000 K": 41}, "vibrational_entropy_J_per_K_mol_atoms": {"50 K": 0.8, "100 K": 2.9, "200 K": 7.2, "298 K": 10.8, "600 K": 19.8, "1000 K": 28.9}, "isochoric_heat_capacity_J_per_K_mol_atoms": {"50 K": 1.7, "100 K": 4.5, "200 K": 7.9, "298 K": 10.3, "600 K": 15.8, "1000 K": 19.5}, "isochoric_specific_heat_at_298_K_J_per_g_K": 0.944, "mean_on_site_force_constant_N_per_m": {"N": 757, "H": 252, "Co": 191, "C": 847, "O": 418}, "rms_displacement_along_one_axis_at_298_K_Å": null, "rms_displacement_along_one_axis_at_0_K_Å": null, "rms_displacement_by_axis_at_298_K_Å": null}, "structure": {"cell": {"a": 5.409, "b": 5.468, "c": 5.745, "alpha": 105.33, "beta": 94.31, "gamma": 101.52}, "sites": [["N", "2i", 0.3023, 0.1369, 0.2997], ["H", "2i", 0.2245, 0.8592, 0.4902], ["H", "2i", 0.2514, 0.2725, 0.4353], ["H", "2i", 0.4218, 0.7884, 0.2599], ["H", "2i", 0.4575, 0.2323, 0.2418], ["Co", "1a", 0, 0, 0], ["C", "2i", 0.0974, 0.493, 0.9083], ["C", "2i", 0.3817, 0.9427, 0.4061], ["O", "2i", 0.1632, 0.6895, 0.8332], ["O", "2i", 0.1752, 0.2869, 0.847]], "relaxed_in": "r²SCAN+rVV10", "starting_structure": "a measured one from the Crystallography Open Database"}, "ground_state": {"method": "r²SCAN+rVV10", "program": "dft", "energy_above_hull_meV_per_atom": 104, "magnetic_order": "antiferromagnetic"}, "notes_on_the_results": {"notes": ["No mode is imaginary at the wavevectors that were calculated. Between them the interpolation dips to 23i cm⁻¹ in a few modes, which is probably its own error. Calculated directly at q = (1/5, 0, −1/5), where it gave 23i, the lowest mode is 24 cm⁻¹.", "The zone's boundary is listed only where a wave doubles the cell. The softest mode there has 32% of its kinetic energy on Co, 30% on O, 22% on C and 13% on N.", "The displacements are unsettled and may be far off, and the sums at 50 to 200 K are less sure than the rest, since they rest on the longest waves, which the interpolation makes too soft.", "The forces are those of its calculated antiferromagnetic order at 0 K.", "The dispersion's lines are in the reciprocal axes of the conventional cell, and run from Γ up to the wave that doubles the primitive cell. A point with * is interpolated, which is least sure for the lowest branches, and can make a real mode imaginary. At ζ = 0 the longitudinal modes have their shift for that direction. Here the interpolation may well make the lowest modes too soft.", "The remaining notes are on the crystal's structure and ground state.", "The crystal's relaxation began in space group C2/m with 19 atoms in the primitive cell, and didn't keep that symmetry."]}, "run_times": {"this_property": ["r²SCAN+rVV10 single point, 306 runs (spin-polarised): from 37 s (38 atoms, 72 k-points) to 7.9 min (190 atoms, 18 k-points) on 16 vCPUs, summing to 10 h.", "PBEsol+U single point, 2 runs (38 atoms, 36 k-points, spin-polarised): 11 to 13 s each on 16 vCPUs (AMD EPYC).", "PBEsol+U search for the lowest filling of the orbitals (38 atoms, 12 k-points, spin-polarised, light settings): 2.6 min on 4 vCPUs (AMD EPYC).", "PBEsol+U relaxation, 2 runs (38 atoms, spin-polarised): 32 s (36 k-points, 13 steps) and 33 s (140 k-points, 2 steps) on 16 vCPUs (AMD EPYC).", "PBEsol+U single point with band energies, 3 runs (38 atoms, 140 k-points, spin-polarised): from 23 s (bands at 30 k-points) to 35 s (bands at 131 k-points) on 16 vCPUs (AMD EPYC), summing to 85 s.", "PBEsol+U DFPT permittivity and Born charges with their ground state (38 atoms, 48 k-points, further k-points of its own for the field's response, spin-polarised): 2.1 min on 16 vCPUs (AMD EPYC).", "phonopy, phonon spectrum and thermal properties from given force constants (19 atoms): 12 s on 4 vCPUs (AMD EPYC).", "phonopy, phonon density of states from given force constants (19 atoms): 6 s on 4 vCPUs (AMD EPYC).", "phonopy, phonon dispersion from given force constants (19 atoms): 2 s on 4 vCPUs (AMD EPYC).", "Together these used 163 vCPU-hours."]}}